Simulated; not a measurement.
{"formula": "Sr2ScSbO6", "space_group": "P2_1/c", "property": "surface energy and band edges", "of": {"face": "(0 1 0)", "termination": "2 O, with Sr2ScSbO2 at 1.29 Å beneath it as cut"}, "method": {"name": "r²SCAN on a slab, with HSE06 for the band edges that are marked so", "program": "dft", "known_error": "In our tests on ten faces, ionisation energies were on average 0.4 eV off in HSE06 and 0.8 in r²SCAN, and up to 1.1 and 1.7 too low (MgO), and seven faces' affinities 0.3 and 0.4 eV off on average, and up to 0.9 and 1.2; the surface energy is untested."}, "notes": ["The band edges are the crystal's own, and leave out the face's states in the gap.", "The cut parts a slightly buckled plane of atoms, and a face that ends in the whole plane can have very different values.", "The cut breaks 17.5 Sr–O (2.73 to 3.00 Å), 4.4 Sb–O (1.98 Å) and 4.4 Sc–O (2.09 Å) bonds per nm², besides 8.7 Sr–O (3.20 to 3.21 Å) contacts, for the two new faces together.", "The slab is bare and stoichiometric. A learned potential (PET-OMat) chose its cut and starting positions, from which r²SCAN relaxed it, with its middle held. A reconstruction may have been missed.", "The values leave out spin–orbit coupling.", "The remaining notes are on the crystal's structure and ground state.", "The gap in r²SCAN is typically 20 to 30% too narrow, by our tests."], "caution": "Some of these results are doubtful; see the notes after them.", "values": {"surface_energy_J_per_m2": 1.51, "ionisation_energy_eV": 6.81, "electron_affinity_eV": 2.27, "ionisation_energy_hse06_eV": 7.57, "electron_affinity_hse06_eV": 1.86, "gap_at_face_eV": 2.82, "filled_surface_states_above_valence_top_eV": 0.47, "empty_surface_states_below_conduction_bottom_eV": 1.25, "tensile_surface_stress_averaged_over_directions_N_per_m": 0.8, "outer_atoms_move_out_from_slab_middle_A": {"O": -0.29}}, "structure": {"cell": {"a": 5.7, "b": 5.689, "c": 9.848, "beta": 125.3}, "sites": [["Sr", "4e", 0.254, 0.0167, 0.7503], ["Sc", "2a", 0, 0, 0], ["Sb", "2d", 0.5, 0, 0.5], ["O", "4e", 0.2001, 0.0074, 0.2568], ["O", "4e", 0.2641, 0.7212, 0.0296], ["O", "4e", 0.3098, 0.2333, 0.0297]], "relaxed_in": "r²SCAN", "starting_structure": "a calculated one from the Materials Project", "slab": {"atoms": 60, "thickness_A": 17.1, "surface_cell": {"a": 5.7, "b": 8.04, "gamma": 89.9}}}, "ground_state": {"method": "r²SCAN", "program": "dft", "energy_above_hull_meV_per_atom": 0, "magnetic_order": "none"}, "notes_on_the_results": {"notes": ["The surface stress isn't converged with thickness: a thinner slab gives 0.5 N/m."]}, "run_times": {"this_property": ["The learned potential PET-OMat, first guess at the structure, which DFT may not use (20 atoms): 10 s on 4 vCPUs (Intel Xeon).", "The learned potential PET-OMat, screening and relaxations of candidate slabs, 3 runs (at most 128 atoms): from 83 s (1 face) to 11 min (14 faces) on 16 vCPUs (AMD EPYC), summing to 15 min.", "r²SCAN single point, 6 runs (cell with vacuum): from 11 s (40 atoms, 12 k-points) to 72 s (60 atoms, 12 k-points) on 16 vCPUs, summing to 3.6 min.", "r²SCAN single point, 4 runs (40 atoms, cell with vacuum): from 49 s (6 k-points) to 83 s (12 k-points) on 4 vCPUs (Intel Xeon), summing to 4.2 min.", "r²SCAN single point, 3 runs (20 atoms): from 9 s (48 k-points) to 15 s (60 k-points) on 4 vCPUs (AMD EPYC), summing to 39 s.", "r²SCAN relaxation in a fixed cell, 2 runs (40 atoms, cell with vacuum): 4 s (6 k-points, 7 steps) and 4 s (9 k-points, 6 steps) on one H100 GPU.", "r²SCAN relaxation in a fixed cell, 4 runs (cell with vacuum): from 15 s (60 atoms, 6 k-points, 5 steps) to 43 s (60 atoms, 6 k-points, 8 steps) on 16 vCPUs, summing to 99 s.", "r²SCAN single point with band energies, 3 runs (60 atoms, cell with vacuum): from 44 s (12 k-points, bands at 22 k-points) to 4.3 min (16 k-points, bands at 38 k-points) on 16 vCPUs, summing to 7.0 min.", "r²SCAN single point with band energies, 2 runs (20 atoms, bands at 1 k-point): 13 s (24 k-points) and 16 s (36 k-points) on 4 vCPUs (Intel Xeon).", "HSE06 single point with band energies (20 atoms, 24 k-points, bands at 3 k-points): 23 s on 16 vCPUs (Intel Xeon).", "HSE06 single point, 3 runs (40 atoms, cell with vacuum): from 36 s (9 k-points) to 2.1 min (6 k-points) on 16 vCPUs, summing to 4.6 min.", "Together these used 8.9 vCPU-hours and 9 s of an H100.", "These runs were for 3 cuts of its faces together."]}}